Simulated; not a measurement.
{"formula": "C6H18N8O6S2", "space_group": "P-1", "property": "band gap", "method": {"name": "HSE06, without phonons or spin–orbit coupling, but for the values that name the coupling", "program": "dft", "known_error": "In our tests on crystals of molecules or rare-gas atoms, HSE06's gap was 2 to 4.6 eV narrower than our G₀W₀'s and 3.8 narrower than one measured band gap, though 0.3 above one edge of absorption."}, "notes": ["Coordinates of k are in the reciprocal axes of the conventional cell."], "structure": {"cell": {"a": 6.879, "b": 7.111, "c": 7.816, "alpha": 112.18, "beta": 90.66, "gamma": 91.78}, "sites": [["C", "2i", 0.0625, 0.4475, 0.0519], ["C", "2i", 0.2081, 0.0979, 0.4413], ["C", "2i", 0.2826, 0.9162, 0.6508], ["H", "2i", 0.1036, 0.3794, 0.5843], ["H", "2i", 0.1155, 0.3095, 0.3436], ["H", "2i", 0.1981, 0.2016, 0.7251], ["H", "2i", 0.2391, 0.0741, 0.9234], ["H", "2i", 0.3243, 0.8258, 0.8614], ["H", "2i", 0.3473, 0.7286, 0.3917], ["H", "2i", 0.3868, 0.6383, 0.5733], ["H", "2i", 0.363, 0.5074, 0.8597], ["H", "2i", 0.426, 0.3991, 0.123], ["O", "2i", 0.0036, 0.4455, 0.2008], ["O", "2i", 0.2178, 0.3695, 0.9739], ["O", "2i", 0.4525, 0.5759, 0.8037], ["N", "2i", 0.1458, 0.2791, 0.4587], ["N", "2i", 0.2287, 0.0774, 0.6091], ["N", "2i", 0.271, 0.9383, 0.8256], ["N", "2i", 0.3413, 0.7449, 0.5266], ["S", "2i", 0.2544, 0.9176, 0.2351]], "relaxed_in": "r²SCAN+rVV10", "starting_structure": "a measured one from the Crystallography Open Database"}, "values": {"band_gap_eV": 4.24, "gap_type": "indirect, but nearly direct", "valence_top_at": "zone-boundary point k = (0.5, −0.5, 0)", "conduction_bottom_at": "zone-boundary point k = (0.5, 0, 0)", "least_direct_gap_eV": 4.25, "least_direct_gap_at": "zone-boundary point k = (0.5, 0, 0)", "band_gap_with_spin_orbit_eV": 4.24}, "ground_state": {"method": "r²SCAN+rVV10", "program": "dft", "energy_above_hull_meV_per_atom": 60, "band_gap_eV": 3.31, "magnetic_order": "none"}, "notes_on_the_results": {"notes": ["Spin–orbit coupling doesn't change the gap in r²SCAN on this structure, and so is taken not to change HSE06's."]}, "run_times": {"this_property": ["HSE06 single point with band energies (40 atoms, 18 k-points, bands at 6 k-points): 18 s on 16 vCPUs (AMD EPYC).", "r²SCAN single point, 2 runs (40 atoms): 8 s (32 k-points) and 11 s (120 k-points) on 16 vCPUs (AMD EPYC).", "r²SCAN single point with band energies, 3 runs (40 atoms, 32 k-points): from 6 s (bands at 38 k-points) to 19 s (bands at 126 k-points) on 16 vCPUs (AMD EPYC), summing to 34 s.", "r²SCAN+SOC single point with band energies (40 atoms, 32 k-points, with a search for the band edges over many further k-points): 19 s on 16 vCPUs (AMD EPYC).", "Together these used 24 vCPU-minutes.", "Of these, the runs added for a study of the band edges with spin–orbit coupling (methods run: r²SCAN, r²SCAN+SOC) used 19 vCPU-minutes.", "A calculation may also rest on runs that weren't added for it."]}}